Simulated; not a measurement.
{"formula": "LiCrGe2O6", "space_group": "P2_1/c", "property": "the elastic constants, and the bulk, shear and Young's moduli", "method": {"name": "small strains, starting from the crystal as relaxed in vdW-DF2", "program": "VASP 6.6.1", "run_in": "vdW-DF2", "as_run": ["VASP strained the relaxed crystal, in vdW-DF2."], "in_general": "The cell is strained slightly along each independent direction, its atoms are relaxed, and the elastic constants are read from the stresses, in the ground state's own method and magnetic order. The moduli are Hill's means for a dense polycrystal at 0 K. They say how a perfect crystal gives at first, and nothing of when it yields or breaks. Our DFT code, VASP or ABINIT gives the forces and stresses, and our own scripts fit the constants to them. Outside our DFT code they also relax the atoms, and they correct VASP's stress for its cutoff."}, "notes": ["VASP strained the relaxed crystal, in vdW-DF2."], "values": {"bulk_modulus_in_GPa": 93, "shear_modulus_in_GPa": 53, "Young's_modulus_in_GPa": 134}, "structure": {"cell": {"a": 9.805, "b": 8.941, "c": 5.48, "beta": 103.06}, "sites": [["Li", "4e", 0.244, 0.0087, 0.465], ["Cr", "4e", 0.2493, 0.658, 0.4598], ["Ge", "4e", 0.0538, 0.1582, 0.8259], ["Ge", "4e", 0.4519, 0.1559, 0.2277], ["O", "4e", 0.112, 0.1838, 0.1635], ["O", "4e", 0.1355, 0.5046, 0.2418], ["O", "4e", 0.1378, 0.6667, 0.7414], ["O", "4e", 0.3575, 0.6662, 0.1826], ["O", "4e", 0.38, 0.2035, 0.4966], ["O", "4e", 0.385, 0.5272, 0.6708]], "relaxed_in": "vdW-DF2", "starting_structure": "a measured one from the Crystallography Open Database"}, "notes_on_the_results": {"notes": ["Elastic constants in GPa (atoms relaxed under strains of about 1%, x along a and y in the plane of a and b): C₁₁ = 176, C₁₂ = 73.0, C₁₃ = 60.6, C₂₂ = 154, C₂₃ = 51.6, C₃₃ = 142, C₄₄ = 52.6, C₅₅ = 60.0, C₆₆ = 61.8, C₁₅ = 6.8, C₂₅ = −2.7, C₃₅ = −10.8, C₄₆ = −0.1.", "A polycrystal, by Hill's mean: bulk modulus 92.6 GPa, shear modulus 53.3 GPa, Young's modulus 134 GPa, Poisson's ratio 0.26."]}, "run_times": {"this_calculation": ["The learned potential PET-OMat, finite-difference Hessian to precondition DFT's relaxation, 9 runs (40 atoms): 15 to 20 s each on 4 vCPUs, summing to 2.5 min.", "VASP, vdW-DF2 relaxation in a fixed cell for the elastic constants, 9 runs (40 atoms, 54 k-points, spin-polarised): from 23 min (2 steps) to 70 min (4 steps) on 32 vCPUs, summing to 6.7 h.", "Together these used 213 vCPU-hours."]}}